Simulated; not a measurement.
{"material": "amorphous SiO₂/largely crystalline HfO₂ with an oxide layer of 75% Dy and 25% Nb", "family": "dipole layers between amorphous silica and largely crystalline hafnia", "design": {"dopant": "Dy", "codopant": "Nb", "share": 25}, "added_cations_1e14_per_cm2": {"Dy": 5.44, "Nb": 1.81}, "method": "Learned potentials made this structure. NEP89 quenched the two films, and PET-MAD relaxed them, and then, with every mass set to 25 u, melted the middle of the stack at 5000 K, held it at 3200 K for 4.5 ps, cooled it to 1400 K in 9 ps and then to 100 K, and relaxed it. r²SCAN in our DFT code at 500 eV (PAW, Γ point, dipole correction) then relaxed it for up to 12 steps, towards 0.12 eV/Å. Atoms tagged 0 stayed where the potentials put them, and those tagged 2 moved as one body. The undoped stacks' and crystalline oxides' values were calculated beforehand in our DFT code, with the same PAW files. A threshold shift is the vacuum step of a blank, which is the same stack with a layer of HfO₂, less this stack's. The learned potential is poor for open 4f shells, so it melted Y in place of Dy, and only the DFT relaxation tells the two apart. There Dy is trivalent, with its 4f electrons held in the core, so their levels are left out of the gap.", "check_against_measurements": "This method missed its check: for six elements, differences between mean shifts were 0.32 V off, where 0.25 was allowed and predicting no change gives 0.44. That supports a large change's direction, and not its size. The other quantities are unchecked. Measured with Dy alone, in other stacks: about −0.25 V from a 1 nm cap, of which an unknown share reached the interface (Van Elshocht et al., Journal of Vacuum Science and Technology B 27, 209, 2009). No measured shift was compared for Nb.", "limits": "There is no silicon channel, gate metal or fixed charge, and the layer was put at the interface by hand. The potentials have no explicit long-range electrostatics. PET-MAD's energies favour large dipoles more than r²SCAN's do, so it probably exaggerates differences between layers. The slab's free faces can set its gap. The melt's height is fixed by an assumed volume for each oxide, which the added thickness mostly repeats.", "note": "This is one small glass. Its step scatters from glass to glass by 0.6 to 1.2 V, depending on the layer, so only the mean of many is a prediction. A state's shares are as our DFT code divides it among the atoms, and another division would give other shares.", "caution": "Some of these results are doubtful; see the notes after them.", "zero_of_the_shifts": "The blank only adds HfO₂ to HfO₂, which should shift nothing, yet its vacuum step lies 0.26 ± 0.05 V from that of the stack with no layer, for an unknown cause. So the zero of these shifts is unsure by about that much, and those from the blank were mostly more negative than the measured ones.", "threshold_shift_of_all_cells_V": {"mean": -0.32, "standard_error": 0.066, "cells": 128, "mean_from_the_stack_with_no_layer": -0.056}, "r2SCAN": {"vacuum_step_hafnia_less_silica_eV": -1.993, "slab_gap_eV": 4.031, "highest_filled_state_shares": {"O": 0.96, "Si": 0.03, "Hf": 0.0, "Nb": 0.0, "Dy": 0.01}, "lowest_empty_state_shares": {"O": 0.32, "Si": 0.01, "Hf": 0.02, "Nb": 0.6, "Dy": 0.04}, "threshold_shift_V": 0.401, "largest_force_left_eV_per_angstrom": 0.19, "dopants": {"Dy": {"effective_coordination_number": 5.15, "oxygen_bond_angstrom": 2.25, "share_of_its_oxygens_on_Si": 0.44, "share_of_its_oxygens_on_Hf": 0.41}, "Nb": {"effective_coordination_number": 4.33, "oxygen_bond_angstrom": 1.903, "share_of_its_oxygens_on_Si": 0.22, "share_of_its_oxygens_on_Hf": 0.22}}, "Si_O_Si_bridges": 42, "oxygens_on_one_Si": 13, "O_O_bonds": 0}, "structure_from_the_learned_potentials": {"cell_angstrom": [10.5, 10.5, 29.0], "elements": "O O O Si O Si O Si O O O Si Si O Si O Si O O Si O O O Si Si O O O Si Si O Si O Si O Si O Si O Si O O Si O Si O O O O Si O O O O O O O O O O Si O Si O Si O O O O O Si O O O O O Hf O Hf Hf Hf Hf O O O O Hf O O Hf O O Hf O O Hf O O Hf O O O Hf O O O O Hf O Hf Hf O O O Hf O Hf O Hf O Hf O O Hf O O O O O O O O O O Hf Hf O Hf O Hf O O Hf O Nb O O Dy O O Dy O Dy Nb O O Dy O O O O Dy O O O Dy", "tags": "0001011001011100000101101101110001101010100110110100101011000011010100011111211122112121222222122211211121212212221112121112222121121121221221121111111111111111111111", "positions_angstrom": [[5.747, 2.725, 7.511], [1.735, 3.892, 5.542], [0.318, 4.396, 7.689], [6.401, 2.956, 8.963], [6.294, 5.914, 7.371], [3.504, 5.543, 11.901], [0.481, 3.839, 10.248], [0.259, 4.372, 6.062], [9.318, 0.576, 5.281], [0.044, 7.219, 12.227], [5.131, 6.697, 5.275], [10.217, 8.695, 11.428], [0.201, 5.088, 9.209], [7.675, 0.123, 11.609], [8.843, 1.992, 5.941], [10.344, 5.91, 5.658], [7.461, 5.685, 8.473], [9.013, 8.357, 5.921], [1.593, 8.544, 7.645], [9.191, 6.322, 11.639], [6.5, 4.325, 5.32], [5.57, 8.918, 9.839], [9.356, 5.711, 10.051], [5.953, 2.95, 5.922], [1.587, 7.967, 9.157], [9.77, 4.849, 12.438], [3.918, 0.04, 8.508], [8.767, 2.639, 11.413], [5.554, 8.473, 15.112], [4.281, 8.947, 8.913], [9.634, 3.344, 5.451], [9.035, 6.769, 6.123], [1.346, 0.962, 8.313], [10.16, 3.455, 11.627], [7.765, 6.426, 12.424], [6.416, 5.857, 5.742], [0.57, 8.804, 10.075], [2.049, 9.017, 6.162], [7.045, 1.657, 9.62], [10.226, 0.905, 8.344], [6.596, 6.166, 9.847], [4.352, 7.884, 7.614], [3.193, 3.701, 6.271], [1.217, 6.367, 9.175], [7.947, 9.37, 16.556], [0.735, 9.336, 5.305], [3.024, 8.35, 9.768], [2.9, 4.033, 11.971], [9.304, 1.963, 7.51], [5.366, 5.261, 10.417], [8.743, 6.346, 7.695], [9.842, 10.011, 7.617], [4.188, 0.7, 18.176], [4.4, 3.028, 5.358], [10.382, 9.881, 12.457], [3.531, 5.275, 6.752], [5.344, 3.721, 9.948], [3.846, 5.87, 10.32], [7.236, 1.981, 5.606], [2.794, 10.474, 6.27], [9.833, 9.723, 6.017], [7.792, 6.409, 5.167], [8.254, 1.263, 10.665], [5.217, 5.293, 12.111], [3.943, 6.858, 6.378], [9.613, 0.852, 9.835], [7.516, 4.09, 8.79], [8.779, 8.066, 10.953], [2.828, 7.73, 5.564], [3.059, 2.506, 7.393], [2.815, 0.906, 7.622], [0.547, 2.665, 12.732], [3.925, 8.492, 18.135], [5.685, 0.417, 20.194], [0.264, 1.182, 18.785], [7.681, 6.157, 18.236], [0.524, 5.606, 23.402], [9.303, 4.304, 16.731], [2.492, 9.562, 16.394], [0.627, 9.934, 19.7], [2.275, 8.27, 22.298], [7.522, 5.607, 23.402], [2.267, 8.474, 20.2], [1.194, 8.989, 17.986], [7.524, 6.859, 21.819], [5.778, 8.402, 20.066], [9.273, 8.27, 22.3], [5.734, 3.264, 20.209], [7.521, 4.135, 22.014], [5.77, 3.019, 22.304], [0.522, 9.385, 22.015], [9.271, 4.459, 23.83], [7.524, 0.354, 23.408], [7.521, 1.608, 21.827], [5.807, 7.963, 13.587], [0.523, 0.353, 23.409], [5.778, 9.707, 23.83], [2.273, 4.456, 23.832], [2.329, 1.849, 18.408], [2.39, 0.467, 19.938], [7.526, 9.388, 22.011], [9.913, 6.096, 15.102], [7.401, 4.554, 19.535], [7.06, 8.959, 17.953], [5.768, 1.651, 23.781], [3.946, 5.942, 18.065], [2.271, 6.899, 23.77], [0.718, 4.478, 19.655], [5.773, 6.902, 23.772], [4.022, 5.606, 23.4], [5.775, 1.88, 18.734], [4.019, 4.133, 22.012], [9.271, 9.705, 23.833], [9.274, 1.649, 23.781], [2.216, 7.204, 18.503], [9.288, 3.858, 19.993], [5.712, 7.198, 18.247], [2.27, 1.646, 23.783], [9.388, 6.324, 17.102], [5.77, 4.461, 23.826], [4.034, 9.803, 19.744], [4.011, 3.272, 18.173], [1.267, 9.209, 14.917], [2.271, 3.016, 22.307], [0.522, 6.858, 21.817], [4.023, 6.859, 21.817], [2.275, 9.704, 23.828], [5.731, 5.735, 19.741], [9.275, 6.9, 23.774], [9.283, 9.126, 20.128], [2.308, 5.717, 19.956], [0.523, 1.606, 21.825], [2.292, 3.204, 20.198], [7.112, 3.33, 18.042], [9.271, 3.018, 22.306], [4.016, 4.616, 19.742], [4.02, 1.607, 21.825], [5.776, 8.27, 22.298], [1.306, 3.66, 17.891], [4.025, 0.354, 23.408], [4.027, 9.386, 22.014], [7.625, 0.976, 18.734], [7.391, 9.814, 19.792], [0.523, 4.133, 22.015], [2.473, 3.268, 13.658], [9.881, 2.314, 15.229], [3.897, 3.971, 14.709], [6.776, 8.678, 11.553], [2.015, 0.946, 16.631], [0.274, 6.225, 18.551], [6.386, 5.798, 13.919], [7.802, 4.224, 14.405], [1.209, 7.089, 14.271], [9.578, 4.136, 14.81], [6.763, 9.513, 15.454], [2.868, 6.514, 12.959], [0.427, 0.655, 14.076], [8.855, 0.17, 16.488], [1.313, 4.356, 14.771], [2.489, 1.486, 13.93], [2.06, 6.834, 16.427], [9.191, 2.059, 17.459], [4.138, 9.164, 15.376], [5.774, 7.102, 16.07], [8.881, 8.076, 16.404], [2.855, 4.7, 16.484]]}, "structure_after_r2SCAN": {"cell_angstrom": [10.5, 10.5, 29.0], "elements": "O O O Si O Si O Si O O O Si Si O Si O Si O O Si O O O Si Si O O O Si Si O Si O Si O Si O Si O Si O O Si O Si O O O O Si O O O O O O O O O O Si O Si O Si O O O O O Si O O O O O Hf O Hf Hf Hf Hf O O O O Hf O O Hf O O Hf O O Hf O O Hf O O O Hf O O O O Hf O Hf Hf O O O Hf O Hf O Hf O Hf O O Hf O O O O O O O O O O Hf Hf O Hf O Hf O O Hf O Nb O O Dy O O Dy O Dy Nb O O Dy O O O O Dy O O O Dy", "tags": "0001011001011100000101101101110001101010100110110100101011000011010100011111211122112121222222122211211121212212221112121112222121121121221221121111111111111111111111", "positions_angstrom": [[5.747, 2.725, 7.511], [1.735, 3.892, 5.542], [0.318, 4.396, 7.689], [6.391, 2.97, 8.964], [6.294, 5.914, 7.371], [3.506, 5.738, 11.784], [0.544, 3.786, 10.154], [0.259, 4.372, 6.062], [9.318, 0.576, 5.281], [0.198, 6.991, 12.042], [5.131, 6.697, 5.275], [10.325, 8.532, 11.443], [0.244, 5.073, 9.185], [7.78, 0.084, 11.6], [8.843, 1.992, 5.941], [10.344, 5.91, 5.658], [7.461, 5.685, 8.473], [9.013, 8.357, 5.921], [1.593, 8.544, 7.645], [9.268, 6.185, 11.595], [6.5, 4.325, 5.32], [5.631, 8.951, 9.727], [9.379, 5.621, 10.016], [5.953, 2.95, 5.922], [1.615, 7.982, 9.155], [9.898, 4.676, 12.402], [3.918, 0.04, 8.508], [8.845, 2.6, 11.409], [6.053, 8.655, 14.802], [4.295, 8.96, 8.883], [9.634, 3.344, 5.451], [9.035, 6.769, 6.123], [1.346, 0.962, 8.313], [10.311, 3.307, 11.533], [7.86, 6.227, 12.376], [6.416, 5.857, 5.742], [0.608, 8.836, 10.083], [2.049, 9.017, 6.162], [7.031, 1.69, 9.672], [10.226, 0.905, 8.344], [6.637, 6.212, 9.83], [4.352, 7.884, 7.614], [3.193, 3.701, 6.271], [1.228, 6.382, 9.185], [8.581, 9.414, 16.128], [0.735, 9.336, 5.305], [3.044, 8.39, 9.768], [2.797, 4.284, 11.802], [9.304, 1.963, 7.51], [5.359, 5.329, 10.337], [8.743, 6.346, 7.695], [9.842, 10.011, 7.617], [4.482, 0.814, 17.734], [4.4, 3.028, 5.358], [10.662, 9.447, 12.72], [3.531, 5.275, 6.752], [5.319, 3.777, 9.897], [3.885, 6.009, 10.194], [7.236, 1.981, 5.606], [2.794, 10.474, 6.27], [9.833, 9.723, 6.017], [7.792, 6.409, 5.167], [8.276, 1.257, 10.656], [5.2, 5.388, 12.002], [3.943, 6.858, 6.378], [9.63, 0.844, 9.83], [7.516, 4.09, 8.79], [8.869, 7.982, 10.987], [2.828, 7.73, 5.564], [3.059, 2.506, 7.393], [2.815, 0.906, 7.622], [0.803, 2.462, 12.471], [4.38, 8.641, 17.741], [6.088, 0.579, 19.715], [0.657, 1.326, 18.466], [8.146, 6.297, 17.822], [0.963, 5.764, 22.989], [9.745, 4.406, 16.526], [3.17, 10.077, 16.151], [1.077, 10.068, 19.312], [2.714, 8.429, 21.884], [7.962, 5.765, 22.989], [2.703, 8.627, 19.808], [1.799, 9.274, 17.587], [7.964, 7.017, 21.405], [6.238, 8.573, 19.635], [9.712, 8.428, 21.887], [6.163, 3.397, 19.782], [7.961, 4.293, 21.601], [6.209, 3.177, 21.891], [0.962, 9.543, 21.601], [9.711, 4.617, 23.416], [7.964, 0.512, 22.995], [7.96, 1.766, 21.413], [5.961, 8.002, 13.332], [0.962, 0.512, 22.995], [6.217, 9.865, 23.416], [2.712, 4.615, 23.418], [2.648, 2.073, 18.143], [2.809, 0.638, 19.62], [7.965, 9.546, 21.598], [10.285, 6.091, 14.749], [7.834, 4.685, 19.079], [7.63, 9.044, 17.499], [6.207, 1.809, 23.367], [4.364, 6.097, 17.614], [2.71, 7.057, 23.356], [1.112, 4.756, 19.384], [6.212, 7.06, 23.359], [4.461, 5.765, 22.987], [6.136, 2.04, 18.281], [4.459, 4.292, 21.599], [9.71, 9.864, 23.419], [9.714, 1.807, 23.367], [2.655, 7.366, 18.051], [9.697, 3.998, 19.62], [6.181, 7.334, 17.858], [2.71, 1.805, 23.37], [9.949, 6.399, 16.778], [6.21, 4.619, 23.413], [4.43, 9.946, 19.354], [4.386, 3.41, 17.791], [1.918, 9.495, 14.796], [2.71, 3.174, 21.894], [0.962, 7.016, 21.404], [4.462, 7.017, 21.404], [2.715, 9.863, 23.414], [6.171, 5.876, 19.322], [9.715, 7.058, 23.361], [9.711, 9.305, 19.717], [2.792, 5.924, 19.546], [0.962, 1.765, 21.412], [2.727, 3.422, 19.84], [7.486, 3.459, 17.614], [9.71, 3.177, 21.893], [4.443, 4.794, 19.323], [4.459, 1.766, 21.412], [6.215, 8.429, 21.885], [1.642, 3.881, 17.651], [4.464, 0.512, 22.994], [4.467, 9.545, 21.6], [7.982, 1.091, 18.213], [7.825, 9.968, 19.332], [0.962, 4.292, 21.602], [2.73, 3.252, 13.416], [9.954, 2.406, 14.878], [4.209, 4.125, 14.332], [6.858, 8.659, 11.392], [2.34, 1.377, 16.286], [0.634, 6.494, 18.399], [6.356, 5.766, 13.828], [7.886, 4.389, 14.495], [1.306, 7.556, 14.026], [9.69, 4.233, 14.541], [7.468, 9.451, 14.944], [2.97, 6.77, 12.846], [0.708, 0.707, 14.02], [9.484, 0.227, 16.088], [1.574, 4.039, 14.643], [2.832, 1.463, 13.628], [2.103, 6.745, 16.156], [9.599, 2.184, 17.112], [4.844, 9.616, 15.181], [6.158, 7.275, 15.757], [9.597, 8.174, 16.006], [3.109, 4.748, 16.129]]}, "notes_on_the_results": {"known_limit": "Where our DFT code holds a lanthanide's 4f shell in the core, it uses pslibrary's PAW files with an added f projector. That projector was set by agreement with VASP, so a repeat in VASP isn't wholly independent. "}, "run_times": ["melt and quench of 2 cells with the learned potential PET-MAD, 64 runs (166 atoms): 2,020 to 5,031 s each on 4 vCPUs (AMD EPYC, Intel Xeon).", "r²SCAN relaxation in our DFT code, 128 runs (166 atoms): 117 to 952 s each on 16 vCPUs (AMD EPYC, Intel Xeon).", "HSE06 single point in our DFT code, 4 runs (166 atoms): 514 to 1,185 s each on 16 vCPUs (AMD EPYC, Intel Xeon)."]}